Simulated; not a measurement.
{"material": "amorphous SiO₂/largely crystalline HfO₂ with an oxide layer of 75% B and 25% Hg", "family": "dipole layers between amorphous silica and largely crystalline hafnia", "design": {"dopant": "Hg", "codopant": "B", "share": 75}, "added_cations_1e14_per_cm2": {"B": 5.44, "Hg": 1.81}, "method": "Learned potentials made this structure. NEP89 quenched the two films, and PET-MAD relaxed them, and then, with every mass set to 25 u, melted the middle of the stack at 5000 K, held it at 3200 K for 4.5 ps, cooled it to 1400 K in 9 ps and then to 100 K, and relaxed it. r²SCAN at 500 eV (PAW, Γ point, dipole correction) then relaxed it for up to 12 steps, towards 0.12 eV/Å. Atoms tagged 0 stayed where the potentials put them, and those tagged 2 moved as one body. The undoped stacks' and crystalline oxides' values were calculated beforehand in the DFT code, with the same PAW files. A threshold shift is the vacuum step of a blank, which is the same stack with a layer of HfO₂, less this stack's.", "check_against_measurements": "This method missed its check: for six elements, differences between mean shifts were 0.32 V off, where 0.25 was allowed and predicting no change gives 0.44. That supports a large change's direction, and not its size. The other quantities are unchecked. No measured shift was compared for B. No measured shift was compared for Hg.", "limits": "There is no silicon channel, gate metal or fixed charge, and the layer was put at the interface by hand. The potentials have no explicit long-range electrostatics. PET-MAD's energies favour large dipoles more than r²SCAN's do, so it probably exaggerates differences between layers. The slab's free faces can set its gap. The melt's height is fixed by an assumed volume for each oxide, which the added thickness mostly repeats.", "note": "This is one small glass. Its step scatters from glass to glass by 0.6 to 1.2 V, depending on the layer, so only the mean of many is a prediction. A state's shares are as the DFT code divides it among the atoms, and another division would give other shares.", "zero_of_the_shifts": "The blank only adds HfO₂ to HfO₂, which should shift nothing, yet its vacuum step lies 0.26 ± 0.05 V from that of the stack with no layer, for an unknown cause. So the zero of these shifts is unsure by about that much, and those from the blank were mostly more negative than the measured ones.", "threshold_shift_of_all_cells_V": {"mean": -0.563, "standard_error": 0.1, "cells": 96, "mean_from_the_stack_with_no_layer": -0.303}, "r2SCAN": {"vacuum_step_hafnia_less_silica_eV": -1.002, "slab_gap_eV": 4.008, "highest_filled_state_shares": {"O": 0.85, "Si": 0.0, "Hf": 0.05, "B": 0.0, "Hg": 0.1}, "lowest_empty_state_shares": {"O": 0.5, "Si": 0.02, "Hf": 0.1, "B": 0.02, "Hg": 0.36}, "threshold_shift_V": -0.547, "largest_force_left_eV_per_angstrom": 0.084, "dopants": {"B": {"effective_coordination_number": 2.94, "oxygen_bond_angstrom": 1.37, "share_of_its_oxygens_on_Si": 0.25, "share_of_its_oxygens_on_Hf": 0.69}, "Hg": {"effective_coordination_number": 2.28, "oxygen_bond_angstrom": 2.053, "share_of_its_oxygens_on_Si": 0.2, "share_of_its_oxygens_on_Hf": 0.6}}, "Si_O_Si_bridges": 44, "oxygens_on_one_Si": 8, "O_O_bonds": 0}, "structure_from_the_learned_potentials": {"cell_angstrom": [10.5, 10.5, 29.0], "elements": "O O Si O O O O O O O Si O O O Si Si O O Si Si O O Si Si O O Si O Si Si O Si Si Si Si Si O Si Si O Si O Si O O O O O Si O O O O O O Si O O O O O O O Si O O Si O O O O O Hf O O Hf O O O O O Hf Hf Hf O Hf O O O O Hf O O O Hf O O Hf Hf O O O O O O O Hf O O O Hf Hf Hf O O O O O O O O Hf O O O Hf Hf Hf O Hf O Hf O O Hf O O O O Hf Hf Hf O O B O O B B B O B O O Hg O O O O O O Hg B", "tags": "0101110100101101000010010111110001110000000001010000111101111101111110002112122122111122222122111122112112122111211221212211211212222112112212211111111111111111111", "positions_angstrom": [[8.918, 8.432, 8.445], [7.313, 8.942, 13.102], [9.775, 1.052, 7.211], [8.015, 10.237, 10.128], [1.062, 0.257, 13.908], [5.658, 0.714, 11.07], [4.837, 8.443, 8.043], [10.498, 7.464, 13.862], [6.283, 1.078, 8.659], [0.777, 1.049, 6.624], [7.049, 8.033, 11.784], [5.702, 6.305, 5.615], [0.166, 9.594, 10.138], [4.944, 6.422, 9.994], [7.134, 6.383, 6.487], [10.418, 0.906, 12.977], [3.78, 4.45, 5.36], [2.109, 9.531, 5.499], [1.842, 8.138, 6.34], [5.511, 2.351, 8.013], [10.192, 5.084, 17.956], [2.535, 3.349, 7.313], [4.111, 5.93, 6.01], [8.129, 3.776, 10.518], [6.579, 3.515, 7.79], [3.775, 4.726, 17.847], [0.594, 0.744, 9.934], [4.158, 4.874, 11.823], [9.856, 7.959, 15.317], [9.101, 9.054, 9.925], [4.159, 5.885, 7.634], [8.142, 3.76, 7.512], [2.794, 3.078, 8.882], [0.08, 3.764, 12.568], [2.558, 4.803, 11.395], [1.083, 6.31, 13.485], [8.94, 2.442, 6.912], [2.239, 0.499, 6.197], [9.228, 8.556, 6.854], [8.087, 7.658, 6.085], [5.133, 6.892, 8.478], [8.111, 5.044, 6.487], [3.501, 2.99, 6.049], [4.367, 2.756, 9.082], [4.866, 2.257, 6.539], [0.396, 1.197, 11.465], [2.849, 6.98, 5.692], [6.717, 4.525, 10.822], [3.508, 9.333, 8.372], [3.264, 0.193, 7.478], [6.653, 6.576, 8.029], [2.259, 8.384, 7.909], [8.489, 7.934, 10.979], [1.776, 6.151, 11.972], [1.637, 3.611, 12.068], [4.747, 9.847, 11.122], [0.204, 7.961, 6.397], [2.468, 4.393, 9.806], [7.766, 2.214, 10.657], [6.378, 6.603, 12.199], [5.875, 8.706, 10.884], [10.152, 2.45, 13.452], [8.663, 4.085, 9.023], [6.965, 0.931, 10.131], [3.618, 9.739, 9.933], [9.407, 4.07, 11.488], [5.544, 5.569, 11.241], [1.84, 1.752, 9.416], [0.139, 4.968, 13.643], [9.102, 10.183, 6.602], [2.8, 1.732, 5.266], [9.939, 0.973, 8.831], [10.347, 8.001, 23.307], [5.066, 10.346, 20.072], [8.595, 10.392, 20.117], [6.846, 2.753, 23.309], [10.324, 10.332, 18.094], [1.6, 4.046, 23.681], [3.347, 1.278, 21.92], [5.212, 7.913, 19.723], [10.345, 9.253, 21.723], [3.347, 2.752, 23.307], [2.465, 8.271, 16.486], [10.219, 9.104, 19.68], [8.652, 7.904, 19.384], [8.353, 6.388, 18.072], [8.597, 1.608, 23.734], [3.347, 6.529, 21.922], [6.848, 6.528, 21.921], [8.595, 9.296, 23.681], [8.597, 5.416, 22.209], [1.717, 2.654, 19.814], [10.348, 6.53, 21.918], [1.596, 1.606, 23.732], [1.516, 1.042, 18.454], [5.068, 5.174, 20.088], [1.586, 6.355, 17.149], [10.291, 3.758, 19.565], [3.347, 8.002, 23.309], [5.096, 1.606, 23.733], [1.627, 10.324, 20.099], [3.114, 7.081, 19.079], [10.346, 1.279, 21.921], [3.098, 2.147, 17.69], [5.626, 2.347, 14.606], [5.097, 6.856, 23.733], [5.085, 6.406, 18.335], [6.846, 9.252, 21.725], [10.346, 4.003, 21.727], [8.814, 9.135, 14.902], [6.854, 9.153, 19.432], [8.639, 1.087, 18.061], [6.848, 8.001, 23.308], [0.915, 7.552, 19.517], [8.638, 5.152, 20.012], [5.092, 4.047, 23.682], [8.593, 4.048, 23.683], [1.848, 1.175, 15.995], [6.847, 1.279, 21.922], [5.211, 2.642, 19.533], [8.599, 6.856, 23.734], [5.097, 0.166, 22.208], [7.064, 10.424, 17.983], [9.134, 6.847, 16.255], [3.346, 4.002, 21.723], [3.528, 3.631, 19.519], [6.783, 3.812, 19.662], [1.595, 0.166, 22.206], [2.786, 9.665, 17.902], [5.096, 5.416, 22.209], [5.096, 9.296, 23.682], [8.595, 0.167, 22.208], [6.846, 4.001, 21.726], [0.004, 2.322, 18.134], [3.566, 9.097, 19.703], [1.595, 9.297, 23.68], [0.568, 8.608, 16.144], [1.146, 4.331, 16.184], [3.347, 9.251, 21.724], [10.347, 2.752, 23.309], [3.188, 5.209, 15.942], [1.596, 5.416, 22.209], [1.595, 6.856, 23.734], [6.729, 7.578, 17.872], [1.904, 0.158, 14.969], [3.405, 2.922, 15.427], [4.908, 4.615, 15.061], [1.869, 6.597, 19.412], [2.856, 2.08, 16.366], [8.416, 9.528, 13.672], [4.097, 6.986, 16.549], [0.749, 5.305, 17.077], [6.781, 5.046, 18.055], [8.374, 1.904, 16.31], [4.844, 0.763, 13.697], [2.82, 9.688, 15.108], [1.675, 5.302, 19.938], [4.034, 9.838, 12.555], [8.425, 2.647, 19.421], [9.07, 0.026, 12.986], [2.301, 6.419, 14.549], [9.869, 3.158, 15.83], [4.77, 3.286, 15.007]]}, "structure_after_r2SCAN": {"cell_angstrom": [10.5, 10.5, 29.0], "elements": "O O Si O O O O O O O Si O O O Si Si O O Si Si O O Si Si O O Si O Si Si O Si Si Si Si Si O Si Si O Si O Si O O O O O Si O O O O O O Si O O O O O O O Si O O Si O O O O O Hf O O Hf O O O O O Hf Hf Hf O Hf O O O O Hf O O O Hf O O Hf Hf O O O O O O O Hf O O O Hf Hf Hf O O O O O O O O Hf O O O Hf Hf Hf O Hf O Hf O O Hf O O O O Hf Hf Hf O O B O O B B B O B O O Hg O O O O O O Hg B", "tags": "0101110100101101000010010111110001110000000001010000111101111101111110002112122122111122222122111122112112122111211221212211211212222112112212211111111111111111111", "positions_angstrom": [[8.918, 8.432, 8.445], [7.342, 8.944, 13.094], [9.775, 1.052, 7.211], [8.029, 10.247, 10.126], [1.061, 0.313, 13.906], [5.667, 0.71, 11.071], [4.837, 8.443, 8.043], [10.544, 7.503, 13.835], [6.283, 1.078, 8.659], [0.777, 1.049, 6.624], [7.066, 8.038, 11.78], [5.702, 6.305, 5.615], [0.179, 9.599, 10.131], [4.941, 6.428, 9.994], [7.134, 6.383, 6.487], [10.409, 0.947, 12.979], [3.78, 4.45, 5.36], [2.109, 9.531, 5.499], [1.842, 8.138, 6.34], [5.511, 2.351, 8.013], [10.287, 5.151, 17.989], [2.535, 3.349, 7.313], [4.111, 5.93, 6.01], [8.127, 3.79, 10.521], [6.579, 3.515, 7.79], [3.861, 4.772, 17.833], [0.596, 0.752, 9.935], [4.161, 4.871, 11.812], [9.924, 7.998, 15.299], [9.112, 9.06, 9.924], [4.159, 5.885, 7.634], [8.142, 3.76, 7.512], [2.794, 3.078, 8.882], [0.074, 3.803, 12.567], [2.562, 4.814, 11.381], [1.128, 6.345, 13.472], [8.94, 2.442, 6.912], [2.239, 0.499, 6.197], [9.228, 8.556, 6.854], [8.087, 7.658, 6.085], [5.133, 6.892, 8.478], [8.111, 5.044, 6.487], [3.501, 2.99, 6.049], [4.367, 2.756, 9.082], [4.866, 2.257, 6.539], [0.39, 1.212, 11.461], [2.849, 6.98, 5.692], [6.716, 4.539, 10.817], [3.508, 9.333, 8.372], [3.264, 0.193, 7.478], [6.653, 6.576, 8.029], [2.259, 8.384, 7.909], [8.504, 7.937, 10.976], [1.804, 6.176, 11.952], [1.626, 3.635, 12.052], [4.767, 9.835, 11.113], [0.204, 7.961, 6.397], [2.469, 4.402, 9.793], [7.766, 2.226, 10.653], [6.377, 6.616, 12.196], [5.902, 8.706, 10.862], [10.139, 2.49, 13.438], [8.663, 4.085, 9.023], [6.972, 0.936, 10.132], [3.629, 9.737, 9.932], [9.395, 4.11, 11.494], [5.544, 5.579, 11.242], [1.848, 1.75, 9.418], [0.176, 5.01, 13.634], [9.102, 10.183, 6.602], [2.8, 1.732, 5.266], [9.939, 0.973, 8.831], [10.44, 8.026, 23.32], [5.149, 10.376, 20.074], [8.692, 10.433, 20.124], [6.939, 2.778, 23.322], [10.424, 10.375, 18.104], [1.692, 4.072, 23.694], [3.44, 1.303, 21.932], [5.311, 7.959, 19.726], [10.438, 9.278, 21.736], [3.44, 2.777, 23.32], [2.546, 8.347, 16.458], [10.32, 9.148, 19.696], [8.759, 7.95, 19.374], [8.435, 6.432, 18.079], [8.69, 1.632, 23.746], [3.44, 6.554, 21.934], [6.941, 6.553, 21.934], [8.688, 9.321, 23.694], [8.69, 5.441, 22.221], [1.82, 2.697, 19.824], [10.441, 6.556, 21.93], [1.689, 1.63, 23.744], [1.608, 1.086, 18.469], [5.156, 5.215, 20.092], [1.663, 6.446, 17.168], [10.373, 3.803, 19.577], [3.44, 8.027, 23.321], [5.189, 1.631, 23.746], [1.717, 10.37, 20.112], [3.222, 7.107, 19.112], [10.439, 1.304, 21.934], [3.172, 2.182, 17.652], [5.619, 2.357, 14.56], [5.19, 6.881, 23.746], [5.169, 6.459, 18.336], [6.939, 9.276, 21.738], [10.439, 4.028, 21.74], [8.848, 9.147, 14.896], [6.949, 9.198, 19.432], [8.736, 1.121, 18.056], [6.941, 8.026, 23.321], [1.033, 7.609, 19.551], [8.716, 5.19, 20.025], [5.186, 4.072, 23.695], [8.686, 4.073, 23.696], [1.855, 1.249, 15.978], [6.94, 1.304, 21.934], [5.289, 2.694, 19.525], [8.692, 6.88, 23.746], [5.19, 0.191, 22.221], [7.16, 10.465, 17.984], [9.238, 6.888, 16.263], [3.439, 4.027, 21.736], [3.615, 3.69, 19.522], [6.86, 3.857, 19.669], [1.688, 0.191, 22.219], [2.853, 9.695, 17.905], [5.189, 5.441, 22.222], [5.189, 9.321, 23.694], [8.688, 0.192, 22.221], [6.939, 4.026, 21.738], [0.099, 2.373, 18.16], [3.648, 9.129, 19.716], [1.688, 9.322, 23.692], [0.649, 8.672, 16.091], [1.21, 4.426, 16.192], [3.44, 9.276, 21.737], [10.44, 2.777, 23.322], [3.263, 5.271, 15.942], [1.689, 5.442, 22.222], [1.688, 6.881, 23.746], [6.822, 7.624, 17.877], [1.914, 0.233, 14.96], [3.415, 2.974, 15.391], [4.944, 4.644, 15.007], [1.973, 6.64, 19.434], [2.886, 2.133, 16.34], [8.437, 9.54, 13.67], [4.167, 7.043, 16.549], [0.827, 5.396, 17.097], [6.862, 5.094, 18.061], [8.522, 1.919, 16.288], [4.847, 0.745, 13.698], [2.862, 9.79, 15.092], [1.769, 5.346, 19.947], [4.072, 9.796, 12.552], [8.498, 2.696, 19.397], [9.066, 0.061, 12.996], [2.347, 6.457, 14.531], [9.989, 3.216, 15.861], [4.78, 3.315, 14.956]]}, "run_times": ["melt and quench of 2 cells with the learned potential PET-MAD, 64 runs (163 atoms): 2,008 to 6,392 s each on 4 vCPUs (AMD EPYC, Intel Xeon).", "r²SCAN relaxation, 120 runs (163 atoms): 135 to 1,587 s each on 16 vCPUs (AMD EPYC, Intel Xeon).", "HSE06 single point, 3 runs (163 atoms): 745 to 1,022 s each on 16 vCPUs (Intel Xeon)."]}